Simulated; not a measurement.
{"formula": "VOF3", "space_group": "P2_1/c", "property": "point defect", "of": {"defect": "Si on V's site"}, "method": {"name": "r²SCAN+rVV10 supercell at one k-point, searched from several starting structures in PBEsol, corrected for its size, and set against HSE06's band edges", "program": "VASP 6.6.1, with our DFT code for the band edges and the permittivity, and pydefect 0.10.1 for the correction", "known_error": "Twenty-four acceptors' levels were 0.26 eV from measured ones on average, and mostly too deep; formation energies were 0.5 eV off for Schottky and Frenkel pairs, nearly all in halides, and a like calculation of neutral oxygen vacancies was 0.8 eV off."}, "notes": ["Charges from +1 to −1 were calculated, in a supercell of 80 atoms whose images lie 10.7 Å apart. There, at one mean-value k-point, away from Γ, VASP relaxed eleven defect structures with PBEsol, and then, with r²SCAN+rVV10, the best at each charge that the defect held. A relaxation stops, often at its first step in the second functional, once it is predicted to gain under 4 meV more in the first or 8 meV in the second, and that gain is counted. One that runs out of steps may have up to 50 meV left. The size correction (after Kumagai and Oba) uses a static permittivity of 3.7 to 6.4 by axis.", "Each charge's spin was chosen at a k-point that splits degenerate levels, and in PBEsol unless another came close there, so a higher one may be the true one. Only the nearest neighbours are listed, so longer bonds may be left out.", "The remaining notes are on the crystal's structure and ground state.", "In our tests on thirteen oxides of pentavalent V, the gap in r²SCAN was from 13% narrower than the measured one to 30% wider, and more often wider."], "caution": "Some of these results are doubtful; see the notes after them.", "structure": {"cell": {"a": 5.483, "b": 4.991, "c": 9.255, "beta": 91.19}, "sites": [["V", "4e", 0.1746, 0.0836, 0.3758], ["O", "4e", 0.3029, 0.1664, 0.9406], ["F", "4e", 0.0478, 0.2066, 0.2102], ["F", "4e", 0.1537, 0.6365, 0.0458], ["F", "4e", 0.4105, 0.6105, 0.8146]], "relaxed_in": "r²SCAN+rVV10", "starting_structure": "a measured one from the Crystallography Open Database"}, "values": {"stable_charges": null, "transition_levels": null}, "ground_state": {"method": "r²SCAN+rVV10", "program": "our DFT code", "energy_above_hull_meV_per_atom": 0, "magnetic_order": "none"}, "notes_on_the_results": {"notes": ["The band edges are HSE06's, by our DFT code, 5.4 eV apart. Aligned by the mean electrostatic potential, HSE06's valence-band top lies 0.89 eV below r²SCAN+rVV10's, and its conduction-band bottom 0.77 eV above r²SCAN+rVV10's, whose gap is 3.74 eV with the supercell's settings. Unless it is said below, a deep level stays put while those edges move, so its depth changes by that edge's shift.", "The defect's levels aren't settled, since at a charge of +1 and 0 a run didn't finish or didn't settle.", "The study goes on without counting those runs of the defect, so none of the numbers below is settled. As the Fermi level rises through the gap, the defect's charge goes from +1 to 0, then −1. (+1/0) lies 2.24 eV above the valence-band top and 3.16 eV below the conduction-band bottom. (0/−1) lies 4.66 eV above the valence-band top and 0.74 eV below the conduction-band bottom. A missing state could only deepen the acceptor level.", "At a charge of −1, it has 1 O at 1.55 Å and 4 F at 1.61 to 1.89 Å, where V had 1 O at 1.55 Å and 4 F at 1.72 to 1.97 Å, and lies 0.3 Å off the site. At a charge of 0, with one unpaired electron and 90% of the atoms' spin on one O, it has 4 F at 1.61 to 1.80 Å and 1 O at 1.66 Å, where V had 1 O at 1.55 Å and 4 F at 1.72 to 1.97 Å. At a charge of +1, with two unpaired electrons and 85% of the atoms' spin on one O, it has 5 F at 1.62 to 1.73 Å and 1 O at 1.85 Å, where V had 1 O at 1.55 Å and 3 F at 1.72 to 1.92 Å, and lies 0.5 Å off the site.", "Formation energy, not settled: 3.07 eV with the Fermi level in mid-gap (0.83 eV at the valence-band top and 2.33 eV at the conduction-band bottom), with chemical potentials, counted from the elements at 0 K, of −7.97 eV for Si and −6.64 eV for V, in equilibrium with solid SiF₄ from the Materials Project, solid VF₄ and solid VOF₂ from our own calculations. By these energies the crystal can't form from F₂ and O₂ at 1000 K and 1 bar (−1.09 eV for F and −1.10 eV for O), so the growth that needs the least of those gases is taken, whether or not it is the best.", "At a charge of −1 the defect can capture a hole from the valence-band top, which frees 4.66 eV. Its luminescence isn't settled, since its levels aren't, so these numbers are only for information. The atoms then move, by 4.0 amu^½ Å in mass-weighted distance, and give 1.07 eV to phonons, so the emission peaks at 3.59 eV. Of that relaxation, 0.30 eV is the correction for the cell's size, mostly for the ions' polarisation beyond it. The motion and its forces are only those within the cell. By the forces that set off that motion, the phonons' mean energy is 89 meV, and so the Huang–Rhys factor is 12. That makes the band 0.73 eV wide at half its height in the cold, and 0.75 eV at 300 K. The two states' parabolas cross 3.0 eV up, which is the classical barrier to capture without light. Any error in HSE06's gap passes into these energies.", "At a charge of +1, 0 and −1 at least one starting structure didn't settle, or rearranged the whole cell, and is left out."]}, "run_times": {"this_property": ["Our DFT code, r²SCAN single point (20 atoms, 36 k-points): 10 s on 4 vCPUs (AMD EPYC).", "Our DFT code, r²SCAN single point (20 atoms, 150 k-points): 8 s on 16 vCPUs (AMD EPYC).", "Our DFT code, r²SCAN single point with band energies, 2 runs (20 atoms, 36 k-points): 7 s (bands at 46 k-points) and 9 s (bands at 93 k-points) on 16 vCPUs (AMD EPYC).", "Our DFT code, r²SCAN single point with band energies (20 atoms, 72 k-points, bands at 4 k-points): 16 s on 4 vCPUs (AMD EPYC).", "Our DFT code, HSE06 single point with band energies (20 atoms, 24 k-points, bands at 5 k-points): 71 s on 16 vCPUs (AMD EPYC).", "Our DFT code, r²SCAN DFPT Γ-point phonons, permittivity and Born charges with their ground state (20 atoms, 36 k-points, further k-points of its own for the field's response): 46 s on 16 vCPUs (AMD EPYC).", "pydefect, finite-size charge corrections, 9 runs: 2 to 3 s each on 4 vCPUs (AMD EPYC), summing to 21 s.", "Its runs, timed or not, include those on the perfect crystal, and any on an element, but not those behind its hull of competing phases."]}}